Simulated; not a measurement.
{"material": "amorphous Hf₀.₆Al₀.₄O₁.₈ on GaSb", "family": "amorphous insulators on silicon, germanium and other cubic channels", "design": {"channel": "GaSb", "host": "Hf", "guest": "Al", "share": 0.4, "nitrogen": 0}, "what": "band alignment of amorphous Hf₀.₆Al₀.₄O₁.₈ and GaSb(001), as the mean of 10 stacks", "method": "A stack is periodic, with two abrupt interfaces on GaSb(001), and has no native oxide, interlayer, hydrogen or fixed charge. Both of the channel's faces end in Ga. The insulator has just enough extra anions to take the electrons of the faces' cut bonds. The insulator was melted and quenched between the faces by the learned potential PET-MAD, with every mass set to 25 u, under restraints that keep the channel whole, its back bonds free of anions, the anions apart and the film unpolarised. Then r²SCAN relaxed it for up to about eight steps at one k-point, with the channel's inner planes held, and lined up the two sides by the potentials at their atoms. The insulator's edges are medians over 6 cells of the glass alone, which PET-MAD quenched and r²SCAN relaxed. They are from PBE0 with 1/ε∞ of exact exchange, in one snapshot of PET-MAD's zero-point and 300 K vibrations. The channel's edges are HSE06's at r²SCAN's lattice, with the valence edge raised as spin–orbit coupling raises r²SCAN's. The code is our DFT code, but for the channel's lattice and spin–orbit shift and the glass's ε∞, which are VASP's. The optical permittivity is from r²SCAN in VASP.", "check_against_measurements": {"summary": "This method failed its check, against internal photoemission from one group on 12 channels and photoemission from seven groups on silicon. Between channels, a change in the insulator's conduction edge over the channel's valence edge was 0.68 eV off (root mean square), where 0.5 was allowed and predicting no change gives 0.70. A change of insulator was 0.69 eV off for electrons, against 0.64, and 0.87 for holes, against 0.92. Without silica, both were about twice as far off as predicting no change. Against internal photoemission, the conduction edges of insulators other than silica lay 0.5 eV too low on silicon, on average, and 0.5 eV too high on germanium. Barriers for holes were 0.7 eV too high on average, and Al₂O₃'s and HfO₂'s on silicon 0.9 to 2.3 eV too high. Nine of the alloy channels weren't compared, SiGe among them. The channel's gap, which the barrier for electrons subtracts, is unchecked, as are the density, the permittivity and the bonds.", "properties": {}}, "caveats": ["The potential feels no long-range field, and it sets where the ions near the interface end up, and so the interface's dipole. Melting eight pairs again in r²SCAN moved their mean barriers by up to 0.7 eV, and the standard errors leave that out.", "A stack has a gap if r²SCAN gives it over 0.3 eV at its one k-point. The others are averaged in, and the mean is unsound if they are the majority.", "By our own rule, a cell is partly crystallised if its cations' strongest Bragg peak is over half a perfect crystal's. Glassy ones have 0.15 to 0.4 of it, and some lie between.", "The hybrid's gaps of these glasses can miss those of real films by about 2 eV either way. Silica's is 9.9 eV against a measured 8.9 (Afanas'ev and Stesmans, 2000)."], "percent_of_stacks_with_a_gap": 90.0, "channel_gap_ev": 0.516, "values": {"electron_barrier_ev": 2.454, "hole_barrier_ev": 3.611, "insulator_gap_ev": 6.581, "density_g_cm3": 6.799, "optical_permittivity": 3.499}, "standard_errors_of_sampling": {"electron_barrier_ev": 0.142, "hole_barrier_ev": 0.138, "insulator_gap_ev": 0.091, "density_g_cm3": 0.069, "optical_permittivity": 0.038}, "standard_deviation_between_stacks_ev": 0.397, "with_the_glass_edges_from": {"r2scan": {"electron_barrier_ev": 1.73, "hole_barrier_ev": 2.402}, "hse06": {"electron_barrier_ev": 2.076, "hole_barrier_ev": 3.149}, "dielectric_dependent_pbe0_at_rest": {"electron_barrier_ev": 2.563, "hole_barrier_ev": 3.776}}, "partly_crystallised_but_counted_with_the_rest": {"stacks": "0 of 10", "cells_of_the_glass": "0 of 6"}, "definitions": "The barrier for holes is the channel's valence edge less the insulator's, and that for electrons is the insulator's conduction edge less the channel's. By our own rule, the glass's valence edge passes over one filled level for every 20 anions, which in oxides usually puts it 0.2 to 0.7 eV under the highest, and with nitrogen can put it further. Its conduction edge passes over up to as many empty levels that are spread over fewer than ten atoms.", "run_times": ["r²SCAN and HSE06 on the channel's crystal in our DFT code (8 atoms): 64 s on 16 vCPUs (AMD EPYC).", "melt, quench and vibrations of the glass with PET-MAD, 6 runs (112 atoms): 1,629 to 2,533 s each on 4 vCPUs (AMD EPYC).", "r²SCAN relaxation of the glass in our DFT code, 6 runs (112 atoms): 223 to 724 s each on 16 vCPUs (AMD EPYC, Intel Xeon).", "levels of the glass in our DFT code, once with HSE06 and twice with dielectric-dependent PBE0, 6 runs (112 atoms): 414 to 774 s each on 16 vCPUs (AMD EPYC, Intel Xeon).", "melt and quench of the insulator on the channel with PET-MAD, 10 runs (268 atoms): 626 to 1,908 s each on 16 vCPUs (AMD EPYC, Intel Xeon).", "r²SCAN relaxation of the stack in our DFT code, 10 runs (268 atoms): 408 to 962 s each on 16 vCPUs (AMD EPYC, Intel Xeon)."]}